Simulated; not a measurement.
{"formula": "RaCdF4", "space_group": "Cmc2_1", "property": "orbital make-up of the electronic states", "method": {"name": "r²SCAN, with Löwdin's projections of the states", "program": "our DFT code", "known_error": "In our tests on 61 crystals, our DFT code and VASP agreed within 0.05 eV on a centre and 1 point on a share nine times in ten, but another choice of orbitals often changes a share by 10 to 60% of itself, and typically moves a centre by 0.1 eV, or by 0.3 for an early metal's d and 0.7 for a metal's p."}, "notes": ["Our DFT code projects the states on free atoms' orbitals, made orthogonal by Löwdin's method, and our own script averages over energy, so counts and shares are approximate.", "A shell's centre is the mean energy of the middle 80% of its filled states, over all its element's atoms, and its marks are the means around their 10% and 90% points. Its count includes its share of the bonds, so a formally empty shell has one too.", "What a shell has below the lowest energy that is counted, as in the 2s bands of N, O and F, is left out, so its count can be short.", "In our tests against measurement (in arXiv:1505.05245 and arXiv:2007.11150), r²SCAN put the d states of Zn and Cd 1.6 to 3.2 eV too high.", "Energies are from the valence-band top, and states are counted down to −12 eV, or −17 for Cd 4d. A shell may have gaps between its marks, so its centre is a mean and needn't be a level. Weight in a distant band can pull a mark far out, and the centre too.", "The shares of the highest filled and the lowest empty state are means over any states that are degenerate with them. Those within 0.3 eV can differ, since a flatter band nearby can outweigh that state.", "The empty d shell of Ra is projected on for the shares, and not for the counts.", "The d shell of Ra is wide enough to take in part of the neighbours' states, so its weight in the filled states can be too high.", "The values leave out spin–orbit coupling.", "The remaining notes are on the crystal's structure and ground state.", "Nearly all the compounds of Ra from which the hull is built are copies of like elements' compounds, so a missing competing phase is likelier than usual.", "The gap of a halide in r²SCAN is typically 25 to 35% too narrow, by our tests."], "caution": "Some of these results are doubtful; see the notes after them.", "values": {"filled_shells": {"Cd 4d": {"electrons_per_atom": 9.9, "centre_eV": -4.96, "lower_mark_eV": -5.6, "upper_mark_eV": -2.5}, "F 2p": {"electrons_per_atom": 5.8, "centre_eV": -1.63, "lower_mark_eV": -3.7, "upper_mark_eV": -0.7}}, "shares_within_0.3_eV_of_the_valence_band_top_percent": {"F 2p": 77, "Cd 4d": 22, "the rest": 1}, "shares_within_0.3_eV_of_the_conduction_band_bottom_percent": {"F 2p": 7, "Ra 6d": 2, "the rest": 90}, "shares_of_the_highest_filled_state_percent": {"F 2p": 75, "Cd 4d": 24, "the rest": 1}, "shares_of_the_lowest_empty_state_percent": {"F 2p": 5, "Ra 6d": 2, "the rest": 93}}, "structure": {"cell": {"a": 4.456, "b": 15.838, "c": 6.067}, "sites": [["Ra", "4a", 0, 0.1599, 0], ["Cd", "4a", 0, 0.4151, 0.0428], ["F", "4a", 0, 0.0848, 0.5571], ["F", "4a", 0, 0.2984, 0.2521], ["F", "4a", 0, 0.3241, 0.769], ["F", "4a", 0, 0.4584, 0.4021]], "relaxed_in": "r²SCAN", "starting_structure": "a guess, made by putting other elements into another crystal's structure, with its cell estimated from like compounds, by learned potentials and a fit to DFT's volumes"}, "ground_state": {"method": "r²SCAN", "program": "our DFT code", "energy_above_hull_meV_per_atom": 17, "magnetic_order": "none"}, "notes_on_the_results": {"notes": ["The rest of the states lies in shells that aren't named, such as most elements' outer s, or in no orbital, as between the atoms. At the conduction-band bottom it is so large that the named shells are a poor description. Most metals' empty p shells aren't projected on, so their neighbours' counts and shares take in part of that weight."]}, "run_times": {"this_property": ["Our DFT code, r²SCAN single point with density of states, 2 runs (12 atoms, 144 k-points, 1,521-point k-mesh for the density of states): 33 to 81 s each on 16 vCPUs.", "Of these, the runs added for the analysis of the shells (methods run: r²SCAN) used 8.8 vCPU-minutes.", "Of these, the runs added for the analysis of the band edges (methods run: r²SCAN) used 22 vCPU-minutes.", "A calculation may also rest on runs that weren't added for it."]}}